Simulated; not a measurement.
{"series": "Core levels of the products of the adsorption of CFx on Ru(0001), with a quarter layer of O in hcp hollows (2×2)", "what_changes": "the number of F", "about": "These values are gathered from the members' own records, and the series may have further members that aren't given here. A pair of members is compared in the methods that have both. The methods disagree on it if two put it in opposite orders, each by more than any stated margin, and it's otherwise too close to tell if one is within that margin. Signs are counted likewise. A percentage is null where the mean size is within the margin. Agreement between methods doesn't show that they're right.", "quantities": [{"quantity": "F 1s binding energy from the Fermi level, in eV", "methods_and_checks": ["Plane-wave PAW DFT in VASP 6.6.1, as the difference of total energies with and without a core hole, corrected on a surface for the hole's periodic images. Each functional takes the same structure, which r²SCAN+rVV10 in our DFT code relaxed, mostly from a learned potential's proposal. Each element's binding energies are tied to one measured line, so the functionals' agreement on their size shows little, and it's their changes between members that test them. The runs have a frozen core, and on our test molecules r²SCAN's 2p shifts of Al, Si, P and S were on average 6 to 7% larger than all-electron PySCF's, by up to 0.6 eV, and some metals' were off by as large a share or more. A small shift whose initial- and final-state parts nearly cancel can be off by a larger one. A member with unlike atoms of an element gives the sort that its note names. Unless the quantity names an element, that atom can be of another element from one member to the next, as the one that binds comes first. Outside metals each face has its own zero, its vacuum level, so a change of binding energy between faces includes that of their potentials, and spectra wouldn't show it as it stands. Members can differ in their site and coverage, and their own records have the known errors."], "members": [{"member": "CF", "note": "1s of F, bonded to 3 Ru of the surface; its sort is unchecked against measurements", "r²SCAN": 683.04, "RPBE": 683.08, "PBEsol": 683.19}, {"member": "CF2", "note": "1s of F, bonded to 2 Ru of the surface; its sort is unchecked against measurements", "r²SCAN": 682.81, "RPBE": 682.85, "PBEsol": 682.98}], "agreement": {"margin": 0.1, "all methods": {"on_each_member's_sign": {"agree": 2, "disagree": 0}, "on_each_pair's_order": {"agree": 1, "disagree": 0}}, "RPBE against r²SCAN": {"on_each_member's_sign": {"agree": 2, "disagree": 0}, "on_each_pair's_order": {"agree": 1, "disagree": 0}, "mean_difference": 0.04, "mean_absolute_difference_as_percent_of_the_mean_size": 0.0, "mean_absolute_difference_in_changes_between_members_as_percent_of_their_mean_size": 0.0}, "PBEsol against r²SCAN": {"on_each_member's_sign": {"agree": 2, "disagree": 0}, "on_each_pair's_order": {"agree": 1, "disagree": 0}, "mean_difference": 0.16, "mean_absolute_difference_as_percent_of_the_mean_size": 0.0, "mean_absolute_difference_in_changes_between_members_as_percent_of_their_mean_size": 8.7}}}, {"quantity": "C 1s binding energy from the Fermi level, in eV", "methods_and_checks": ["Plane-wave PAW DFT in VASP 6.6.1, as the difference of total energies with and without a core hole, corrected on a surface for the hole's periodic images. Each functional takes the same structure, which r²SCAN+rVV10 in our DFT code relaxed, mostly from a learned potential's proposal. Each element's binding energies are tied to one measured line, so the functionals' agreement on their size shows little, and it's their changes between members that test them. The runs have a frozen core, and on our test molecules r²SCAN's 2p shifts of Al, Si, P and S were on average 6 to 7% larger than all-electron PySCF's, by up to 0.6 eV, and some metals' were off by as large a share or more. A small shift whose initial- and final-state parts nearly cancel can be off by a larger one. A member with unlike atoms of an element gives the sort that its note names. Unless the quantity names an element, that atom can be of another element from one member to the next, as the one that binds comes first. Outside metals each face has its own zero, its vacuum level, so a change of binding energy between faces includes that of their potentials, and spectra wouldn't show it as it stands. Members can differ in their site and coverage, and their own records have the known errors."], "members": [{"member": "CF", "note": "1s of C, bonded to O and Ru of the surface; its sort is unchecked against measurements", "r²SCAN": 285.59, "RPBE": 285.44, "PBEsol": 285.64}, {"member": "CF2", "note": "1s of C in CF, bonded to F, and to 3 Ru of the surface; its sort is unchecked against measurements", "r²SCAN": 284.97, "RPBE": 285.01, "PBEsol": 285.22}], "agreement": {"margin": 0.1, "all methods": {"on_each_member's_sign": {"agree": 2, "disagree": 0}, "on_each_pair's_order": {"agree": 1, "disagree": 0}}, "RPBE against r²SCAN": {"on_each_member's_sign": {"agree": 2, "disagree": 0}, "on_each_pair's_order": {"agree": 1, "disagree": 0}, "mean_difference": -0.055, "mean_absolute_difference_as_percent_of_the_mean_size": 0.0, "mean_absolute_difference_in_changes_between_members_as_percent_of_their_mean_size": 30.6}, "PBEsol against r²SCAN": {"on_each_member's_sign": {"agree": 2, "disagree": 0}, "on_each_pair's_order": {"agree": 1, "disagree": 0}, "mean_difference": 0.15, "mean_absolute_difference_as_percent_of_the_mean_size": 0.1, "mean_absolute_difference_in_changes_between_members_as_percent_of_their_mean_size": 32.3}}}, {"quantity": "shift from the substrate's own line, of a surface atom that the species has changed, in eV", "methods_and_checks": ["Plane-wave PAW DFT in VASP 6.6.1, as the difference of total energies with and without a core hole, corrected on a surface for the hole's periodic images. Each functional takes the same structure, which r²SCAN+rVV10 in our DFT code relaxed, mostly from a learned potential's proposal. Each element's binding energies are tied to one measured line, so the functionals' agreement on their size shows little, and it's their changes between members that test them. The runs have a frozen core, and on our test molecules r²SCAN's 2p shifts of Al, Si, P and S were on average 6 to 7% larger than all-electron PySCF's, by up to 0.6 eV, and some metals' were off by as large a share or more. A small shift whose initial- and final-state parts nearly cancel can be off by a larger one. A member with unlike atoms of an element gives the sort that its note names. Unless the quantity names an element, that atom can be of another element from one member to the next, as the one that binds comes first. Outside metals each face has its own zero, its vacuum level, so a change of binding energy between faces includes that of their potentials, and spectra wouldn't show it as it stands. Members can differ in their site and coverage, and their own records have the known errors."], "members": [{"member": "CF", "note": "3d5/2 of surface Ru bonded to 9 Ru, and to C of the species; its sort is unchecked against measurements", "r²SCAN": -0.16, "RPBE": -0.15, "PBEsol": -0.17}, {"member": "CF2", "note": "3d5/2 of surface Ru bonded to 9 Ru, and to C of the species; its sort is unchecked against measurements", "r²SCAN": -0.38, "RPBE": -0.36, "PBEsol": -0.36}], "agreement": {"margin": 0.1, "all methods": {"on_each_member's_sign": {"agree": 2, "disagree": 0}, "on_each_pair's_order": {"agree": 1, "disagree": 0}}, "RPBE against r²SCAN": {"on_each_member's_sign": {"agree": 2, "disagree": 0}, "on_each_pair's_order": {"agree": 1, "disagree": 0}, "mean_difference": 0.015, "mean_absolute_difference_as_percent_of_the_mean_size": 5.6, "mean_absolute_difference_in_changes_between_members_as_percent_of_their_mean_size": 4.5}, "PBEsol against r²SCAN": {"on_each_member's_sign": {"agree": 2, "disagree": 0}, "on_each_pair's_order": {"agree": 1, "disagree": 0}, "mean_difference": 0.005, "mean_absolute_difference_as_percent_of_the_mean_size": 5.6, "mean_absolute_difference_in_changes_between_members_as_percent_of_their_mean_size": 13.6}}}]}